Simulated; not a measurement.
{"formula": "GaRh3O6", "space_group": "P2/m", "property": "band gap", "method": {"name": "HSE06, without phonons or spin–orbit coupling", "program": "dft", "known_error": "In our tests HSE06 left no gap in two magnets that are measured to have one of about 1 eV or more."}, "notes": ["The calculation keeps the crystal's symmetry, so it could miss a gap that needs orbitals or charges to order, or atoms to pair.", "Spin–orbit coupling, which is left out, can open a gap in a partly filled 4d or 5d shell.", "An atomic sphere holds only a third to three quarters of a 4d or 5d ion's spin.", "The remaining notes are on the crystal's structure and ground state.", "Without a U, r²SCAN can turn an insulating oxide or halide with moments into a metal.", "r²SCAN can give a metal moments that are too large, or that the real one lacks, and can choose the wrong order."], "caution": "The crystal's structure or ground state is in some doubt; see the notes after the results.", "values": {"band_gap_eV": 0.0, "sizes_of_the_largest_moments_within_atomic_spheres_μB": {"Rh": 0.53}}, "structure": {"cell": {"a": 5.976, "b": 3.067, "c": 6.208, "beta": 108.6}, "sites": [["Ga", "1a", 0, 0, 0], ["Rh", "1e", 0.5, 0.5, 0], ["Rh", "1f", 0, 0.5, 0.5], ["Rh", "1g", 0.5, 0, 0.5], ["O", "2m", 0.1915, 0, 0.4945], ["O", "2m", 0.3842, 0, 0.1582], ["O", "2n", 0.1178, 0.5, 0.8491]], "relaxed_in": "r²SCAN", "starting_structure": "a calculated one from the Alexandria database"}, "ground_state": {"method": "r²SCAN", "program": "dft", "energy_above_hull_meV_per_atom": 87, "band_gap_eV": 0.0, "magnetic_order": "antiferromagnetic", "kind_of_order_is_decided_in_this_method": false}, "notes_on_the_results": {"notes": ["The remaining notes are on the crystal's structure and ground state.", "The crystal's relaxation began in space group Cmmm with 10 atoms in the primitive cell, and didn't keep that symmetry.", "The magnetic order is undecided, since the lowest states are too close to rank with confidence."]}, "run_times": {"this_property": ["HSE06 single point with band energies, 2 runs (20 atoms, 90 k-points, bands at 9 k-points, spin-polarised): 1.9 to 3.2 min each on 16 vCPUs (AMD EPYC).", "PBEsol+U single point, 3 runs (20 atoms, 15 k-points, spin-polarised): 11 to 15 s each on 4 vCPUs (AMD EPYC), summing to 38 s.", "PBEsol+U search for the lowest filling of the orbitals (20 atoms, 15 k-points, spin-polarised, light settings): 51 s on 4 vCPUs (AMD EPYC).", "PBEsol+U single point (20 atoms, 15 k-points, spin-polarised): 35 s on 4 vCPUs (AMD EPYC).", "Together these used 90 vCPU-minutes."]}}